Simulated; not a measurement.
{"film": "amorphous In–Ga–Zn oxide (In:Ga:Zn = 1:3:6)", "defect": "one added F", "series": "Added F atoms in amorphous In–Ga–Zn oxide (In:Ga:Zn = 1:3:6), from site to site", "method": "Plane-wave PAW DFT in our DFT code, at the one k-point (¼, ¼, ¼) and at the film's own fixed lattice. r²SCAN found the structures, with the middle of a smooth cutoff at 330 eV in the searches and then at 540 eV. HSE06, DD-PBE0 and HISS are single points at those structures, at 510 eV. DD-PBE0 has 1/ε∞ = 0.288 of exact exchange, by the film's calculated ε∞, and HISS is a double range-separated hybrid. An even number of electrons was relaxed without spin, and then tested for a lower magnetic state in r²SCAN, but not in the hybrids. \"HSE06, relaxed\" is no single point, but has each structure converged again in HSE06. At each charge DFT relaxed starting structures about the site. Where a first round of those gave a form of the wanted sort, with an even number of electrons, a learned potential proposed more. The lowest form of that sort was taken, which needn't be the lowest in the cell. Where hops were searched, it then settled, step by step, into any lower minimum that it reaches with its charge kept, either over less than 0.2 eV or, if that minimum is no hop away, by a way no higher than its lowest hop. The film wasn't annealed about it. Only the ion F⁻ was searched, between the film's atoms or in the place of an O that it pushes out. The first starts lay within about 3.5 Å of the chosen O, and were followed wherever they relaxed to. A formation energy has the Fermi level at the same method's conduction edge, counts F from ½F₂ at rest, and has Kumagai and Oba's correction for a charge's images. The edges are from a 2×2×2 mesh through Γ. Electrons that spread over more than a quarter of the atoms are the band's, and give no value. Atoms' charges and spins, lengths and harmonic wavenumbers are r²SCAN's, the last with all but the defect's own atoms held. A free energy adds the ideal gases, those atoms' modes and an O₂'s spin states, less the chosen O's three modes for each O of the film that those atoms include or replace, and no other change in the film's vibrations or edges. To see whether the glass itself had relaxed, each of r²SCAN's forms was undone and relaxed, which can miss a gain. A form one hop away wasn't, and may include one. It's the end of a hop that was recorded, and others may end lower. In, Ga and Zn count as bonded to O, F or N within 2.65, 2.35 and 2.5 Å, and to Cl within 0.35 more. Two anions are bonded within 2.1 Å, or 2.3 with Cl. A metal's count of O leaves out an added O₂. Its bond to O is broken or made if it passes that length by 0.15 Å on both sides. Coordinates are in Å from the middle of the defect's anions, or from the O that has most of a lone hole, as are a form's distances to the chosen site and to other forms. The film's change leaves out any atom that is added or taken out, with its bonds.", "film's_making": "The film is modelled by 8 cubic, periodic and stoichiometric cells of 154 atoms, with no surface and no hydrogen of their own. A learned potential cooled each from a melt, at 10 K/ps from 1,900 to 700 K, at no pressure. r²SCAN relaxed the cells to zero pressure, though a cube keeps a shear stress of about 1 GPa, and aged them: it put a vacancy (neutral, and +2) or a proton at each O, or a hydride beside each metal atom, relaxed, undid that and relaxed again, and kept any form that was over 0.04 eV lower with no O–O or metal–metal bond. A wider search can still find lower ones. A sputtered or ALD film isn't made so, and its structure may differ.", "known_errors": "At 30 sites of ten such defects in three compositions, r²SCAN's search was repeated with up to twice the starts and other random shakes. Of their 55 forms, 51 kept their energy within 0.05 eV. The other four differed by 0.3 to 0.5 eV (20 to 35% of r²SCAN's mean gap), two each way, so a search can miss a lower form. In cells four times as large, relaxed again in r²SCAN at the lower cutoff and with no new search, 55 formation energies moved by 0.13 eV, and 39 levels by 0.12 (root mean squares; both about 9% of that gap). Those of charged added O, of two holes and of two trapped electrons moved by up to 0.5. At the same structures, 16 r²SCAN levels differed in VASP by 0.04 eV, and 47 formation energies by 0.08 (root mean squares; 3 and 6% of that gap).", "lab_check": "No energy or level of this defect in an amorphous film was compared with a measurement, so those and their trends with composition are unchecked. In crystals, the enthalpies of making ZnF₂ and GaF₃ from their metals' oxides and F₂, with O₂ given off, were compared with measured ones, at 298 K and with r²SCAN's harmonic modes. HSE06's were 2.5% off (0.05 eV for each F; a root mean square), within our bar of 0.2 eV, r²SCAN's and DD-PBE0's 3%, and HISS's 6%. HSE06's gap of amorphous InGaZnO₄ is 21% under measured ones, and DD-PBE0's and HISS's are 8 to 9% over.", "cell": {"atoms": "In7 Ga21 Zn42 O84", "side_Å": 12.47, "film's_density_g/cm³": 5.44}, "site": "cell 4, site 70, an O that was chosen at random, apart from its cell's others", "cell's_gap_eV": {"r²SCAN": 1.55, "HSE06": 2.72, "DD-PBE0": 3.8, "HISS": 3.62, "HSE06, relaxed": 2.79}, "calculated_static_permittivity_in_the_correction": 11.7, "charges": [{"charge": "−1", "starting_structures": "45", "it_is": "a fluoride ion", "its_anions": [{"atom": "F", "its_metals_(and_how_many_O_each_has)": "Zn at 2.00 Å (4 O), Zn at 2.14 Å (4 O), Zn at 2.30 Å (4 O)", "Bader_charge_e": -0.8}], "from_the_chosen_site_Å": 2.44, "film's_change": {"furthest_move": "O by 0.38 Å"}, "atoms_within_3.5_Å_xyz": "F 0.00 0.00 0.00; Zn 1.80 0.84 0.24; Zn -1.01 0.89 1.66; Zn -1.23 -1.95 0.07; Zn -0.02 -0.47 -2.60; O -1.77 -1.08 -1.68; O -2.00 -1.00 1.57; O 0.82 -1.97 -1.74; O -2.15 1.72 0.29; O 2.41 -0.85 1.07; O 0.89 2.63 -0.13; Zn 1.59 -2.33 0.10; Zn -2.78 0.44 -1.00; O 0.31 -0.01 2.97; O 0.19 -3.10 1.17; O 3.19 0.39 -1.19; Zn -0.98 3.28 0.01", "its_own_atoms'_wavenumbers_cm⁻¹": [365, 256, 187], "formation_energy_eV": {"r²SCAN": -3.51, "HSE06": -3.49, "DD-PBE0": -4.0, "HISS": -4.1, "HSE06, relaxed": -3.57}, "of_which_the_images'_correction_in_r²SCAN_eV": 0.13, "to_add_for_a_free_energy_eV": {"against": "1 bar of F₂", "100 °C": 0.32, "250 °C": 0.44}}], "note_on_the_runs": "A run of rough relaxations has up to four, with the time of all and the steps of the longest.", "run_times": ["rough r²SCAN relaxations of a search, in our DFT code, 13 runs (154 to 155 atoms): 66 to 954 s each on 4 vCPUs (AMD EPYC, Intel Xeon).", "relaxations with a learned potential, and not DFT (155 atoms): 7 s on one shared H100.", "r²SCAN relaxation and single point, in our DFT code (155 atoms): 279 s on 8 vCPUs (Intel Xeon).", "single points in HSE06, DD-PBE0, HISS, with the search for lower states, in our DFT code (155 atoms): 48 s on one H100.", "HSE06 relaxation and single point, in our DFT code (155 atoms): 36 s on one H100.", "r²SCAN force constants by finite differences, in our DFT code, 2 runs (154 to 155 atoms): 227 to 331 s each on 8 vCPUs (AMD EPYC, Intel Xeon).", "the molecule F₂ in each method, with its modes, in our DFT code (2 atoms): 238 s on 8 vCPUs (AMD EPYC 9755).", "rough r²SCAN relaxations of a search, in our DFT code (154 atoms): 46 s on 8 vCPUs (AMD EPYC).", "r²SCAN relaxation and single point, in our DFT code (154 atoms): 20 s on one H200.", "single points in HSE06, DD-PBE0, HISS, with the search for lower states, in our DFT code (154 atoms): 49 s on one H200.", "HSE06 relaxation and single point, in our DFT code (154 atoms): 23 s on one H200.", "single points in r²SCAN, HSE06, DD-PBE0, HISS, with the search for lower states, in our DFT code (154 atoms): 100 s on one H200.", "single points in HSE06, with the search for lower states, in our DFT code (154 atoms): 30 s on one H200."]}